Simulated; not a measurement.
{"formula": "Pb2MgWO6", "space_group": "Fm-3m", "property": "Seebeck coefficient against doping and temperature", "of": {"carriers": "electrons"}, "method": {"name": "Boltzmann equation at a constant relaxation time, on r²SCAN's bands with spin–orbit coupling", "program": "The DFT code and BoltzTraP2 26.3.1", "known_error": "In our only tests with gaps over 1 eV in r²SCAN, on three oxides and TiCoSb, whose gaps reach 2.2 eV, it fell short of all 14 measured coefficients, typically by a third."}, "notes": ["BoltzTraP2 interpolated the bands from 76 k-points that symmetry leaves distinct, and misses further points near the edges by about 3 meV.", "Each mass is that of one parabolic band with as many electrons and the same conductivity or Seebeck coefficient.", "While one sign of carrier conducts, the coefficient depends on how the relaxation time changes with energy, and not on its length. The second set of values has scattering in proportion to the density of states, which in doped crystals missed measurements by more, nearly always falling short, and sometimes had the wrong sign.", "Doping only moves the Fermi level in the static crystal's bands, which is crude at 10²¹ per cm³. Phonon drag and polarons are left out, and whether the crystal can be so doped or so heated isn't calculated.", "The remaining notes are on the crystal's structure and ground state.", "A real form can lie above another if it is made at high pressure or temperature. DFT can also misrank two forms, as r²SCAN puts rutile above anatase, and hcp Co above bcc.", "The gap in r²SCAN is typically 20 to 30% too narrow, by our tests."], "structure": {"cell": {"a": 7.971}, "sites": [["Pb", "8c", 0.25, 0.25, 0.25], ["Mg", "4a", 0, 0, 0], ["W", "4b", 0.5, 0.5, 0.5], ["O", "24e", 0.2591, 0, 0]], "relaxed_in": "r²SCAN", "starting_structure": "a calculated one from the Materials Project"}, "values": {"net_doping_per_cm3": [1e+18, 1e+19, 1e+20, 1e+21], "seebeck_coefficient_microvolt_per_K": {"300 K": [-589, -392, -209, -90], "600 K": [-714, -516, -323, -157], "900 K": [-782, -584, -387, -204]}, "seebeck_coefficient_with_scattering_by_density_of_states_microvolt_per_K": {"300 K": [-517, -321, -143, -49], "600 K": [-627, -430, -239, -92], "900 K": [-694, -496, -301, -130]}, "conductivity_over_relaxation_time_1e18_per_ohm_m_s": {"300 K": [0.022, 0.22, 2.1, 21], "600 K": [0.021, 0.21, 2.1, 21], "900 K": [0.021, 0.21, 2.1, 20]}, "fermi_level_above_the_conduction_band_bottom_eV": {"300 K": [-0.11, -0.05, 0.02, 0.15], "600 K": [-0.28, -0.16, -0.04, 0.13], "900 K": [-0.48, -0.3, -0.12, 0.09]}, "conductivity_mass_in_electron_masses": {"300 K": [1.3, 1.3, 1.3, 1.3], "600 K": [1.3, 1.3, 1.3, 1.3], "900 K": [1.4, 1.4, 1.4, 1.4]}, "seebeck_mass_in_electron_masses": {"300 K": [2.1, 2.1, 2.2, 3.2], "600 K": [2.8, 2.8, 2.8, 3.3], "900 K": [3.1, 3.1, 3.1, 3.3]}, "highest_power_factor_over_relaxation_time_1e10_W_per_m_K2_s": {"300 K": 17, "600 K": 52, "900 K": 84}, "doping_at_that_power_factor_per_cm3": {"300 K": 1e+21, "600 K": 1e+21, "900 K": 1e+21}, "seebeck_coefficient_at_that_power_factor_microvolt_per_K": {"300 K": -90, "600 K": -157, "900 K": -204}, "with_a_coefficient_of_at_least_100_microvolt_per_K": {"highest_power_factor_over_relaxation_time_1e10_W_per_m_K2_s": {"300 K": 16}, "doping_at_that_power_factor_per_cm3": {"300 K": 8e+20}, "seebeck_coefficient_at_that_power_factor_microvolt_per_K": {"300 K": -101}}, "gap_of_these_bands_eV": 2.72}, "ground_state": {"method": "r²SCAN", "program": "dft", "energy_above_hull_meV_per_atom": 16, "magnetic_order": "none"}, "notes_on_the_results": {"notes": ["The bands have a gap of 2.72 eV, against a gap of 2.81 eV without spin–orbit coupling.", "Within 0.3 eV of their bottom, the conduction bands have minima at Γ (one valley, shared by 2 bands), at Γ (one valley, 0.10 eV higher) and at X (3 valleys, 0.12 eV higher). Valleys with a barrier of under 15 meV between them count as one.", "The highest power factor is sought among the dopings of 10¹⁷ to 10²¹ per cm³ that give the coefficient the carriers' own sign, and leave the Fermi level within 0.5 eV of the gap. At 300, 600 and 900 K it is still rising at one of those limits. At 300 K its coefficient is under 100 μV/K in size, so the carriers' own conduction of heat would leave a poor thermoelectric.", "The remaining notes are on the crystal's structure and ground state.", "The crystal lies 16 meV per atom above another structure of this formula, a measured one (COD 1001662) in space group Pnma."]}, "run_times": {"this_property": ["r²SCAN+SOC single point with band energies, 2 runs (10 atoms, 4×4×4 k-mesh, bands at 20 k-points): 11 to 15 s each on 4 vCPUs (Intel Xeon).", "r²SCAN+SOC single point with band energies (10 atoms, 4×4×4 k-mesh, bands at 68 k-points): 12 s on 16 vCPUs (Intel Xeon).", "BoltzTraP2, band interpolation and Boltzmann transport (10 atoms, 11 bands, 76 irreducible k-points): 6 s on 4 vCPUs (Intel Xeon).", "BoltzTraP2, band interpolation and search for valleys (10 atoms, 11 bands, 76 irreducible k-points): 3 s on 4 vCPUs (Intel Xeon).", "Together these used 5.5 vCPU-minutes."]}}